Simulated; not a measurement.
{"formula": "Hf4PtGa3", "space_group": "Pmm2", "property": "relaxed structure and formation energy", "method": {"name": "r²SCAN", "program": "dft", "known_error": "On alloys and other crystals with few anions or none in our tests, it missed measured formation enthalpies by 0.05 eV per atom and volumes by 1.5% on average. Its competing phases and elements may have used any of our builds. Put on one zero, their energies agreed within 0.13 meV per atom in nine of ten, but about one magnetic run in fifty ended in another state."}, "notes": ["A learned potential took the relaxation's first steps, and DFT finished it. No distortion of lower symmetry was looked for, except any that an order of spins or orbitals brings, so the crystal may be unstable against one.", "The values with spin–orbit coupling rest on a further run, with no atom moved. All the others leave it out.", "The hull is built from a list of measured and predicted phases of these elements, in the same method. Most of those were relaxed by a learned potential and then loosely by DFT, which in a few left the potential's cell as it was.", "In our tests the cohesive energies of 22 transition metals missed by 0.4 eV per atom on average, and a compound carries its elements' errors in proportion.", "The states at the Fermi level are averaged over about 0.1 eV.", "A label such as Hf1 counts that element's sites, in the structure's order.", "The formation energy is relative to hcp Hf, fcc Pt and α-Ga.", "Our list of phases has no other structure of this formula, so none was compared."], "values": {"formation_energy_eV_per_atom": -0.714, "energy_above_hull_meV_per_atom": 45, "cohesive_energy_eV_per_atom": 5.67, "band_gap_eV": 0.0, "states_at_fermi_level_per_eV_per_atom": 0.5, "unenhanced_sommerfeld_coefficient_mJ_per_K2_per_mol_of_atoms": 1.18, "density_g_per_cm3": 12.43, "volume_Å3_per_atom": 18.67, "magnetic_order": "none", "formation_energy_with_spin_orbit_eV_per_atom": -0.717, "band_gap_with_spin_orbit_eV": 0.0, "states_at_fermi_level_with_spin_orbit_per_eV_per_atom": 0.5, "dimensions_of_bonding": 3, "is_polar": true, "nearest_neighbours_Å": {"Ga–Ga": 2.52, "Pt–Ga": 2.63, "Hf–Pt": 2.7, "Hf–Ga": 2.74}, "neighbours": {"Hf1": "1 Pt at 2.70 Å, 6 Ga (4 at 2.78 and 2 at 2.96 Å) and 6 Hf (2 at 3.50 and 4 at 3.51 Å)", "Hf2": "7 Ga (1 at 2.74, 4 at 2.79 and 2 at 3.00 Å) and 6 Hf (4 at 3.42 and 2 at 3.50 Å)", "Hf3": "5 Ga (1 at 2.77 and 4 at 2.79 Å), 2 Pt at 3.11 Å and 6 Hf (4 at 3.42 and 2 at 3.49 Å)", "Hf4": "4 Pt at 2.75 Å, 3 Ga (1 at 2.86 and 2 at 2.96 Å) and 6 Hf (2 at 3.49 and 4 at 3.51 Å)", "Pt": "2 Ga at 2.63 Å and 7 Hf (1 at 2.70, 4 at 2.75 and 2 at 3.11 Å)", "Ga1": "2 Pt at 2.63 Å and 7 Hf (1 at 2.74, 4 at 2.79 and 2 at 2.96 Å)", "Ga2 and Ga3": "2 Ga at 2.52 Å (99° apart) and 7 Hf at 2.77 to 3.00 Å"}, "shortest_distances_of_other_pairs_Å": {"Pt–Pt": 3.83}, "lowest_mixture_of_other_formulas": [{"formula": "HfGa", "space_group": "I4_1/amd", "share_of_atoms": 0.75, "formation_energy_eV_per_atom": -0.604, "structure_is_by_analogy": true}, {"formula": "HfPt", "space_group": "Cmcm", "share_of_atoms": 0.25, "formation_energy_eV_per_atom": -1.221, "structure_is_from": "the Materials Project"}], "energy_above_that_mixture_meV_per_atom": 45}, "structure": {"cell": {"a": 3.827, "b": 3.837, "c": 10.171}, "sites": [["Hf", "1a", 0, 0, 0], ["Hf", "1b", 0, 0.5, 0.2881], ["Hf", "1c", 0.5, 0, 0.494], ["Hf", "1d", 0.5, 0.5, 0.7801], ["Pt", "1a", 0, 0, 0.7346], ["Ga", "1b", 0, 0.5, 0.5579], ["Ga", "1c", 0.5, 0, 0.2216], ["Ga", "1d", 0.5, 0.5, 0.0616]], "relaxed_in": "r²SCAN", "before_relaxation": {"source": "a calculated one from the Alexandria database", "space_group": "Pmm2", "cell": {"a": 3.81, "b": 3.894, "c": 10.219}, "sites": [["Hf", "1a", 0, 0, 0], ["Hf", "1b", 0, 0.5, 0.291], ["Hf", "1c", 0.5, 0, 0.4964], ["Hf", "1d", 0.5, 0.5, 0.783], ["Pt", "1a", 0, 0, 0.7358], ["Ga", "1b", 0, 0.5, 0.5596], ["Ga", "1c", 0.5, 0, 0.2242], ["Ga", "1d", 0.5, 0.5, 0.0629]]}}, "notes_on_the_results": {"notes": ["The HfGa in the mixture lies 29 meV per atom below a measured form, which is in space group Pbcm (COD 1522450).", "No lower state came from starting with parallel spins."]}, "run_times": {"relaxation_and_ground_state": ["The learned potential PET-MAD, first guess at the structure, which DFT may not use (8 atoms): 10 s on 4 vCPUs (Intel Xeon).", "r²SCAN single point, 5 runs (8 atoms): from 28 s (240 k-points, spin-polarised, light settings) to 77 s (616 k-points) on 4 vCPUs, summing to 4.0 min.", "r²SCAN relaxation, 2 runs (8 atoms): 12 s (270 k-points, 7 steps) and 27 s (616 k-points, 6 steps) on 16 vCPUs (AMD EPYC).", "r²SCAN single point with band energies (8 atoms, 288 k-points, bands at 272 k-points): 20 s on 16 vCPUs (AMD EPYC).", "r²SCAN single point with density of states (8 atoms, 128 k-points, 1,024-point k-mesh for the density of states): 89 s on 4 vCPUs (Intel Xeon).", "r²SCAN+SOC single point with density of states (8 atoms, 128 k-points, 1,024-point k-mesh for the density of states): 49 s on 16 vCPUs (AMD EPYC).", "Together these used 52 vCPU-minutes."]}}